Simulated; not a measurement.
{"formula": "YbRh", "space_group": "Pm-3m", "property": "surface energy and work function", "of": {"face": "(1 0 0)", "termination": "half a plane of Yb, with Rh at 1.68 Å beneath it as cut"}, "method": {"name": "r²SCAN on a slab", "program": "dft", "known_error": "In our r²SCAN tests on four faces of Fe and Ni, work functions were 0.25 to 1.0 eV too low, and Fe's mean surface energy matched measurement; other magnets' are untested."}, "notes": ["The slab was started in the crystal's magnetic order, and no other was tried at the face.", "Its f electrons can settle in other orbitals than the crystal's, which isn't checked directly. In our tests that moved a metal's surface energy by about 0.1 J/m², and made an oxide's far too high.", "The surface stress is rough: in our test on one face of a metal, it went from 0.8 to 1.9 N/m with the mesh and the thickness.", "The moments are sizes, for each element's outermost atoms, however deep those lie. Each is within a sphere whose radius is about 0.4 of its atom's shortest bond, so a change in that bond at the face changes the value by that alone.", "The cut leaves half of one plane on each side, and a face that ends in a whole plane can have very different values.", "The cut breaks 35.4 Yb–Rh (2.91 Å), 26.6 Yb–Yb (3.36 Å) and 8.9 Rh–Rh (3.36 Å) bonds per nm², for the two new faces together.", "The slab is bare and stoichiometric. A learned potential (PET-OMat) chose its cut and starting positions, from which r²SCAN relaxed it. A reconstruction may have been missed, and no other thickness was tried.", "The values leave out spin–orbit coupling.", "The remaining notes are on the crystal's structure and ground state.", "r²SCAN binds trivalent Yb too weakly, by about 0.6 eV for each Yb atom beyond its usual error, and divalent YbCl₂ by 0.4, in our tests against measurement. It also puts Yb's filled 4f levels too high, which narrows the gap of a compound of divalent Yb or closes it.", "r²SCAN can give a metal moments that are too large, or that the real one lacks, and can choose the wrong order."], "caution": "Some of these results are doubtful; see the notes after them.", "values": {"surface_energy_J_per_m2": 1.72, "work_function_eV": 2.58, "tensile_surface_stress_averaged_over_directions_N_per_m": 2.7, "outer_atoms_move_out_from_slab_middle_A": {"Yb": -0.2}, "moment_within_spheres_of_topmost_atoms_μB": {"Yb": 0.34}, "their_moment_within_spheres_in_the_crystal_μB": {"Yb": 0.55}}, "structure": {"cell": {"a": 3.361}, "sites": [["Yb", "1a", 0, 0, 0], ["Rh", "1b", 0.5, 0.5, 0.5]], "relaxed_in": "r²SCAN", "starting_structure": "a calculated one from the Materials Project", "slab": {"atoms": 20, "thickness_A": 16.8, "surface_cell": {"a": 4.75, "b": 4.75, "gamma": 90.0}}}, "ground_state": {"method": "r²SCAN", "program": "dft", "energy_above_hull_meV_per_atom": 0, "magnetic_order": "ferromagnetic"}, "notes_on_the_results": {"notes": ["Those differ slightly, which adds to the error of any difference between the runs, and can by itself fail a check.", "Another cut of this face gives 1.85 J/m²."]}, "run_times": {"this_property": ["The learned potential PET-OMat, first guess at the structure, which DFT may not use (2 atoms): 7 s on 4 vCPUs (AMD EPYC).", "The learned potential PET-OMat, screening and relaxations of candidate slabs, 3 runs (at most 96 atoms): from 22 s (1 face) to 38 s (7 faces) on 16 vCPUs (AMD EPYC), summing to 83 s.", "r²SCAN relaxation in a fixed cell, 4 runs (spin-polarised, cell with vacuum): from 33 s (14 atoms, 88 k-points, 4 steps) to 2.2 min (28 atoms, 40 k-points, 5 steps) on 16 vCPUs (AMD EPYC), summing to 4.2 min.", "r²SCAN single point, 4 runs (spin-polarised, cell with vacuum): from 50 s (14 atoms, 204 k-points) to 2.4 min (28 atoms, 84 k-points) on 16 vCPUs (AMD EPYC), summing to 4.9 min.", "r²SCAN single point, 4 runs (spin-polarised): from 29 s (4 atoms, 2,880 k-points) to 2.7 min (4 atoms, 2,856 k-points) on 4 vCPUs (AMD EPYC), summing to 5.2 min.", "r²SCAN relaxation in a fixed cell (14 atoms, 64 k-points, spin-polarised, cell with vacuum, 5 steps): 22 min on 16 vCPUs (AMD EPYC).", "r²SCAN single point (14 atoms, 144 k-points, spin-polarised, cell with vacuum): 22 min on 16 vCPUs (AMD EPYC).", "Together these used 15 vCPU-hours.", "These runs were for 5 cuts of its faces together."]}}